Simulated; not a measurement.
{"formula": "MgZnSe2", "space_group": "P-4m2", "property": "a dopant's or impurity's charge states, levels and formation energy", "of": {"defect": "C on Zn's site"}, "series": ["Guests on Zn's site in MgZnSe2 (P-4m2)", "C on Zn's site in different crystals"], "results": {"r²SCAN+rVV10": {"method": {"name": "r²SCAN+rVV10 supercell at one k-point, searched from several starting structures in PBEsol, corrected for its size, and set against HSE06's band edges, with the energies of the states that are stable or nearly so from a larger supercell of 96 atoms", "program": "VASP 6.6.1 for the supercells and the alignment of the band edges, and our DFT code for the host's permittivities, gap in HSE06 and competing phases, with our own scripts for the search, the relaxations and the size correction", "known_error": "As it's run here, against 16 measured levels of s and p elements on a site (12 in Si or Ge), this method was 0.09 eV off on average, or 7% of the gap (34% at worst), where guessing mid-gap is 31% off. That passed our mark. It gave no value for 2 more. The tests of the method as it's run here weren't blind: the calculation, and our rules for which values count, were refined after results on those cases had been seen, though nothing was fitted to them. Formation energies were checked only for 8 interstitial 3d metals in Si, and were 0.43 eV (16%) from measured ones on average, and mostly too low.", "formation_energies": "They are VASP's, all raised by 0.04 eV, which is our DFT code's difference from it on single points at a charge of 0, each with its own elements. That is because VASP's PAW files here are lighter."}, "values": {"host_band_gap_in_HSE06_eV": 2.94, "stable_charges": [2, 1, 0, -1, -2], "transition_levels": [{"charges": "+2/+1", "above_valence_band_eV": 0.98, "below_conduction_band_eV": 1.96}, {"charges": "+1/0", "above_valence_band_eV": 1.4, "below_conduction_band_eV": 1.55}, {"charges": "0/-1", "above_valence_band_eV": 2.14, "below_conduction_band_eV": 0.8}, {"charges": "-1/-2", "above_valence_band_eV": 2.91, "below_conduction_band_eV": 0.03}], "formation_energy_with_fermi_level_at_valence_band_top_eV": {"+2": 2.78, "+1": 3.77, "0": 5.16, "-1": 7.3, "-2": 10.21}, "formation_energy_with_fermi_level_in_mid_gap_eV": 5.16, "growth_for_these_energies": {"favours_the_defect": "most", "chemical_potentials_from_elements_at_0_K_eV": {"C": 0.0, "Zn": -1.59}, "in_equilibrium_with": ["the phases into which the crystal would decompose, in its place", "elemental C", "solid ZnSe from the Materials Project", "solid MgSe₂ from the Materials Project", "solid MgSe from the Materials Project"]}, "unpaired_electrons": {"+2": 0, "+1": 1, "0": 0, "-1": 1, "-2": 2}}, "bader_charges": {"method": "Bader's partition of r²SCAN+rVV10's density in our DFT code, on VASP's structures and spins, in units of e. They are usually much smaller than formal charges.", "by_the_cell's_charge": {"+2": {"guest": -0.39, "atom_that_it_replaces": 0.85, "nearest_neighbours": [{"element": "Se", "count": 4, "mean_charge": -0.63, "in_the_perfect_crystal": -1.25}]}, "+1": {"guest": -0.37, "atom_that_it_replaces": 0.85, "nearest_neighbours": [{"element": "Se", "count": 3, "mean_charge": -0.65, "in_the_perfect_crystal": -1.25}]}, "0": {"guest": -0.14, "atom_that_it_replaces": 0.85, "nearest_neighbours": [{"element": "Se", "count": 4, "mean_charge": -0.99, "in_the_perfect_crystal": -1.25}]}, "−1": {"guest": -0.69, "atom_that_it_replaces": 0.85, "nearest_neighbours": [{"element": "Mg", "count": 1, "mean_charge": 1.66, "in_the_perfect_crystal": 1.64}, {"element": "Se", "count": 2, "mean_charge": -0.77, "in_the_perfect_crystal": -1.25}]}, "−2": {"guest": -0.95, "atom_that_it_replaces": 0.85, "nearest_neighbours": [{"element": "Mg", "count": 2, "mean_charge": 1.66, "in_the_perfect_crystal": 1.64}, {"element": "Se", "count": 1, "mean_charge": -0.64, "in_the_perfect_crystal": -1.25}]}}}, "second_code": {"method": "Our DFT code repeated the stable states in r²SCAN+rVV10 as single points on VASP's structures and spins, with its own PAW files and its own energies of the elements. It then searched each for a lower electronic state, with the spin free and the atoms held. The structures, the band edges, any change in a larger supercell and any hydrogen-like estimate are taken from the first calculation, so those aren't checked.", "levels_above_valence_band": {"(+2/+1)": {"VASP_eV": 0.98, "dft_eV": 1.01, "difference_as_percent_of_the_gap": 0.8}, "(+1/0)": {"VASP_eV": 1.4, "dft_eV": 1.41, "difference_as_percent_of_the_gap": 0.5}, "(0/−1)": {"VASP_eV": 2.14, "dft_eV": 2.15, "difference_as_percent_of_the_gap": 0.2}, "(−1/−2)": {"VASP_eV": 2.91, "dft_eV": 2.92, "difference_as_percent_of_the_gap": 0.5}}, "formation_energy_from_the_elements_in_mid_gap": {"VASP_eV": 6.71, "dft_eV": 6.75, "difference_as_percent": 0.6}, "search_by_charge": {"+2": "It found no state more than 0.05 eV lower.", "+1": "It found no state more than 0.05 eV lower.", "0": "It found no state more than 0.05 eV lower.", "−1": "It found no state more than 0.05 eV lower.", "−2": "It found no state more than 0.05 eV lower."}}, "g0w0": {"method": "Our DFT code ran G₀W₀ from r²SCAN, without spin–orbit coupling, on the host's own cell, with a k-mesh of 4×4×3, and on the defect's closed shells, with the supercell's 48 sites and one k-point. A closed shell's quasiparticle gives the level with the atoms held, and our own code corrects that for the cell's size, taking its charge as a point. VASP's energy of the relaxation that follows is added where an electron leaves, and subtracted where one arrives. A level that takes several electrons at once is the mean of its steps. These levels weren't converged in the cell's size or checked against measurements, and a d or f level can depend strongly on the functional from which G₀W₀ starts.", "host's_gap_eV": 3.52, "levels": {"(+2/+1)": {"r²SCAN+rVV10's_level_as_percent_of_HSE06's_gap": 33, "G₀W₀'s_level_above_its_valence_band_eV": 1.48, "as_percent_of_its_gap": 42, "steps": [{"from_charge": 2, "to_charge": 1, "G₀W₀'s_level_with_the_atoms_held_eV": 1.99, "r²SCAN+rVV10's_relaxation_energy_eV": 0.6, "change_in_a_larger_supercell_eV": 0.09}]}, "(+1/0)": {"r²SCAN+rVV10's_level_as_percent_of_HSE06's_gap": 47, "G₀W₀'s_level_above_its_valence_band_eV": 1.79, "as_percent_of_its_gap": 51, "steps": [{"from_charge": 0, "to_charge": 1, "G₀W₀'s_level_with_the_atoms_held_eV": 1.27, "r²SCAN+rVV10's_relaxation_energy_eV": 0.5, "change_in_a_larger_supercell_eV": 0.02}]}, "(0/−1)": {"r²SCAN+rVV10's_level_as_percent_of_HSE06's_gap": 73, "G₀W₀'s_level_above_its_valence_band_eV": 2.64, "as_percent_of_its_gap": 75, "steps": [{"from_charge": 0, "to_charge": -1, "G₀W₀'s_level_with_the_atoms_held_eV": 3.96, "r²SCAN+rVV10's_relaxation_energy_eV": 1.34, "doubt": "Relaxed from its copy nearest the initial structure, the final state lies 0.10 eV higher in this supercell, so the relaxation energy is unsure by at least that difference.", "change_in_a_larger_supercell_eV": 0.02}]}}}}, "HSE06": {"method": {"name": "HSE06 supercell at one k-point, with the atoms relaxed from where r²SCAN+rVV10 left them after a search in PBEsol, and corrected for its size, with r²SCAN+rVV10's changes of energy in a larger supercell of 96 atoms", "program": "Our DFT code, after the semilocal runs in VASP 6.6.1, with our own scripts for the search, the relaxations and the size correction", "known_error": "As it's run here, against 18 measured levels of s and p elements on a site (13 in Si or Ge), this method was 0.08 eV off on average, or 9% of the gap (36% at worst), and mostly too high, where guessing mid-gap is 32% off. That passed our mark. The tests of the method as it's run here weren't blind: the calculation, and our rules for which values count, were refined after results on those cases had been seen, though nothing was fitted to them."}, "values": {"host_band_gap_eV": 2.94, "stable_charges": [2, 1, 0, -1], "transition_levels": [{"charges": "+2/+1", "above_valence_band_eV": 1.15, "below_conduction_band_eV": 1.79}, {"charges": "+1/0", "above_valence_band_eV": 1.76, "below_conduction_band_eV": 1.18}, {"charges": "0/-1", "above_valence_band_eV": 2.12, "below_conduction_band_eV": 0.82}], "capture_of_a_carrier": {"charge_before": 0, "captures": "hole", "zero_phonon_line_eV": 1.76, "relaxation_energy_eV": 0.81, "mean_phonon_energy_meV": 20, "huang_rhys_factor": 39.6, "classical_barrier_to_nonradiative_capture_eV": 0.28, "emission_peak_if_radiative_eV": 0.95, "emission_width_at_300_K_eV": 0.49}}}, "DD-RSH-CAM": {"method": {"name": "DD-RSH-CAM supercell at one k-point, with the atoms relaxed from where r²SCAN+rVV10 left them after a search in PBEsol, and corrected for its size, with r²SCAN+rVV10's changes of energy in a larger supercell of 96 atoms", "program": "Our DFT code, after the semilocal runs in VASP 6.6.1, with our own scripts for the search, the relaxations and the size correction", "known_error": "As it's run here, against 16 measured levels of s and p elements on a site (13 in Si or Ge), this method was 0.10 eV off on average, or 10% of the gap (42% at worst), and mostly too high, where guessing mid-gap is 31% off. That passed our mark. It gave no value for 2 more. The tests of the method as it's run here weren't blind: the calculation, and our rules for which values count, were refined after results on those cases had been seen, though nothing was fitted to them."}, "values": {"host_band_gap_eV": 3.75, "stable_charges": [2, 1, 0, -1, -2], "transition_levels": [{"charges": "+2/+1", "above_valence_band_eV": 1.51, "below_conduction_band_eV": 2.24}, {"charges": "+1/0", "above_valence_band_eV": 2.22, "below_conduction_band_eV": 1.53}, {"charges": "0/-1", "above_valence_band_eV": 2.56, "below_conduction_band_eV": 1.19}, {"charges": "-1/-2", "above_valence_band_eV": 3.43, "below_conduction_band_eV": 0.32}], "capture_of_a_carrier": {"charge_before": 0, "captures": "hole", "zero_phonon_line_eV": 2.22, "relaxation_energy_eV": 0.91, "mean_phonon_energy_meV": 20, "huang_rhys_factor": 44.7, "classical_barrier_to_nonradiative_capture_eV": 0.48, "emission_peak_if_radiative_eV": 1.32, "emission_width_at_300_K_eV": 0.52}}}}, "formation_energy_from_the_elements_in_mid_gap": {"about": "The guest comes from its element at 0 K, and any atom that it replaces returns to its own, so no compound limits their chemical potentials. The Fermi level is in the middle of HSE06's gap, and each method has its own lowest charge there. The elements have r²SCAN's structures and magnetic orders in each method, but for weak moments and moves worth under 0.05 eV, and any change that r²SCAN found in a larger supercell is added in each. Unless it's noted otherwise, the r²SCAN and rev-vdW-DF2 values are VASP's, shifted by our DFT code's difference from it on single points in r²SCAN. The HSE06 value comes from the same code and supercells as its levels, with no dispersion forces. The rev-vdW-DF2 value comes from single points in VASP on r²SCAN's structures and spins, at each charge within 0.5 eV of the lowest in r²SCAN. HSE06's and rev-vdW-DF2's formation energies haven't been checked against measurements. The charge in mid-gap is 0 in r²SCAN+rVV10, +1 in HSE06, 0 in rev-vdW-DF2.", "r²SCAN+rVV10": {"program": "VASP, shifted towards our DFT code", "charge": 0, "energy_eV": 6.75}, "HSE06": {"program": "our DFT code", "charge": 1, "energy_eV": 6.84, "by_charge_with_fermi_level_at_valence_band_top_eV": {"+2": 4.22, "+1": 5.37, "0": 7.13, "−1": 9.25}}, "rev-vdW-DF2": {"program": "VASP, shifted towards our DFT code", "charge": 0, "energy_eV": 6.1}, "agreement": {"on_the_sign": "they agree", "spread_eV": 0.74, "spread_as_percent_of_the_mean_size": 11}}, "explaining_quantities": {"about": "These are for the first supercell, and the charges that came out stable, except those whose energy is only an estimate. Each functional relaxes from the last one's structure, and stops once it's predicted to gain under 8 meV more (16 in r²SCAN, after its first step), so distances may be a few hundredths of an Å off its own minimum, or still the last one's. One k-point can split bonds that should be equal, by as much as 6% for a soft centre in a narrow gap, and so a splitting of that size doesn't show a real distortion. A guest's move off its site may be false too. Orbitals are Kohn–Sham ones at the supercell's one k-point, which misses the band edges, and count from that functional's own valence-band top with no correction for the cell's charge, so they aren't transition levels. The nearest atoms needn't all be bonded.", "host_band_edges_on_r²SCAN+rVV10's_structure_with_the_mean_potentials_aligned": {"r²SCAN+rVV10": {"valence_band_top_eV": 0.0, "conduction_band_bottom_eV": 2.42}, "HSE06": {"valence_band_top_eV": -0.35, "conduction_band_bottom_eV": 2.6}}, "host_static_permittivity_in_r²SCAN_principal_values": [7.8, 8.1, 8.1], "r²SCAN+rVV10": {"moments_and_shares": "within VASP's atomic spheres", "nearest_atoms_of_the_replaced_atom_Å": {"Se": [2.46, 2.46, 2.47, 2.47]}, "by_charge": {"+2": {"no_atom_moved_in_this_functional": true, "nearest_atoms_Å": {"Se": [2.04, 2.05, 2.05, 2.05]}, "guest_off_its_site_Å": 0.01, "largest_move_of_a_host_atom_Å": 0.42, "the_cell's_moment_μB": 0, "highest_filled_orbital": {"eV": -0.29, "percent_on_the_guest": 0}, "lowest_empty_orbital": {"eV": 1.47, "percent_on_the_guest": 26}}, "+1": {"nearest_atoms_Å": {"Se": [2.0, 2.0, 2.0, 2.76]}, "guest_off_its_site_Å": 0.35, "largest_move_of_a_host_atom_Å": 0.39, "the_cell's_moment_μB": 1, "moment_on_the_guest_μB": 0.36, "highest_filled_orbital": {"eV": 0.68, "percent_on_the_guest": 32}, "lowest_empty_orbital": {"eV": 1.88, "percent_on_the_guest": 32}}, "0": {"no_atom_moved_in_this_functional": true, "nearest_atoms_Å": {"Se": [2.24, 2.27, 2.29, 2.3]}, "guest_off_its_site_Å": 0.02, "largest_move_of_a_host_atom_Å": 0.24, "the_cell's_moment_μB": 0, "highest_filled_orbital": {"eV": 0.98, "percent_on_the_guest": 21}, "lowest_empty_orbital": {"eV": 2.8, "percent_on_the_guest": 37}}, "-1": {"nearest_atoms_Å": {"Se": [1.99, 2.02], "Mg": [2.32, 2.79]}, "guest_off_its_site_Å": 1.68, "largest_move_of_a_host_atom_Å": 0.58, "the_cell's_moment_μB": 1, "moment_on_the_guest_μB": 0.42, "highest_filled_orbital": {"eV": 1.17, "percent_on_the_guest": 43}, "lowest_empty_orbital": {"eV": 2.96, "percent_on_the_guest": 26}}, "-2": {"nearest_atoms_Å": {"Se": [1.88, 3.1], "Mg": [2.18, 2.22]}, "guest_off_its_site_Å": 1.98, "largest_move_of_a_host_atom_Å": 1.06, "the_cell's_moment_μB": 2, "moment_on_the_guest_μB": 0.79, "highest_filled_orbital": {"eV": 1.48, "percent_on_the_guest": 42}, "lowest_empty_orbital": {"eV": 3.31, "percent_on_the_guest": 36}}}}, "HSE06": {"moments_and_shares": "Hirshfeld's and Voronoi's, in our DFT code", "nearest_atoms_of_the_replaced_atom_Å": {"Se": [2.47, 2.47, 2.47, 2.47]}, "by_charge": {"+2": {"nearest_atoms_Å": {"Se": [2.03, 2.03, 2.03, 2.04]}, "guest_off_its_site_Å": 0.01, "largest_move_of_a_host_atom_Å": 0.44, "the_cell's_moment_μB": 0, "highest_filled_orbital": {"eV": -0.31, "percent_on_the_guest": 0}, "lowest_empty_orbital": {"eV": 2.32, "percent_on_the_guest": 16}}, "+1": {"nearest_atoms_Å": {"Se": [1.92, 1.93, 1.93, 3.1]}, "guest_off_its_site_Å": 0.65, "largest_move_of_a_host_atom_Å": 0.43, "the_cell's_moment_μB": 1, "moment_on_the_guest_μB": 0.57, "highest_filled_orbital": {"eV": 0.62, "percent_on_the_guest": 34}, "lowest_empty_orbital": {"eV": 2.83, "percent_on_the_guest": 45}}, "0": {"no_atom_moved_in_this_functional": true, "nearest_atoms_Å": {"Se": [2.25, 2.27, 2.3, 2.3]}, "guest_off_its_site_Å": 0.02, "largest_move_of_a_host_atom_Å": 0.24, "the_cell's_moment_μB": 0, "highest_filled_orbital": {"eV": 1.15, "percent_on_the_guest": 16}, "lowest_empty_orbital": {"eV": 3.42, "percent_on_the_guest": 30}}, "-1": {"nearest_atoms_Å": {"Se": [1.98, 2.01], "Mg": [2.32, 2.79]}, "guest_off_its_site_Å": 1.67, "largest_move_of_a_host_atom_Å": 0.58, "the_cell's_moment_μB": 1, "moment_on_the_guest_μB": 0.61, "highest_filled_orbital": {"eV": 1.17, "percent_on_the_guest": 39}, "lowest_empty_orbital": {"eV": 3.52, "percent_on_the_guest": 46}}}}, "DD-RSH-CAM": {"moments_and_shares": "Hirshfeld's and Voronoi's, in our DFT code", "nearest_atoms_of_the_replaced_atom_Å": {"Se": [2.48, 2.48, 2.48, 2.48]}, "by_charge": {"+2": {"nearest_atoms_Å": {"Se": [2.0, 2.01, 2.01, 2.01]}, "guest_off_its_site_Å": 0.02, "largest_move_of_a_host_atom_Å": 0.48, "the_cell's_moment_μB": 0, "highest_filled_orbital": {"eV": -0.31, "percent_on_the_guest": 0}, "lowest_empty_orbital": {"eV": 3.07, "percent_on_the_guest": 15}}, "+1": {"nearest_atoms_Å": {"Se": [1.92, 1.93, 1.93, 3.07]}, "guest_off_its_site_Å": 0.62, "largest_move_of_a_host_atom_Å": 0.44, "the_cell's_moment_μB": 1, "moment_on_the_guest_μB": 0.59, "highest_filled_orbital": {"eV": 0.56, "percent_on_the_guest": 30}, "lowest_empty_orbital": {"eV": 3.62, "percent_on_the_guest": 14}}, "0": {"nearest_atoms_Å": {"Se": [2.24, 2.26, 2.3, 2.3]}, "guest_off_its_site_Å": 0.01, "largest_move_of_a_host_atom_Å": 0.24, "the_cell's_moment_μB": 0, "highest_filled_orbital": {"eV": 1.26, "percent_on_the_guest": 16}, "lowest_empty_orbital": {"eV": 4.22, "percent_on_the_guest": 29}}, "-1": {"nearest_atoms_Å": {"Se": [1.98, 2.01], "Mg": [2.32, 2.79]}, "guest_off_its_site_Å": 1.67, "largest_move_of_a_host_atom_Å": 0.57, "the_cell's_moment_μB": 1, "moment_on_the_guest_μB": 0.64, "highest_filled_orbital": {"eV": 1.16, "percent_on_the_guest": 35}, "lowest_empty_orbital": {"eV": 4.33, "percent_on_the_guest": 17}}, "-2": {"nearest_atoms_Å": {"Se": [1.87, 3.11], "Mg": [2.18, 2.22]}, "guest_off_its_site_Å": 1.99, "largest_move_of_a_host_atom_Å": 1.06, "the_cell's_moment_μB": 2, "moment_on_the_guest_μB": 1.26, "highest_filled_orbital": {"eV": 1.42, "percent_on_the_guest": 34}, "lowest_empty_orbital": {"eV": 4.77, "percent_on_the_guest": 34}}}}}, "structure": {"host": {"relaxed_in": "r²SCAN+rVV10", "relaxed_by": "our DFT code", "cell": {"a": 4.081, "c": 5.816}, "sites": [["Mg", "1a", 0, 0, 0], ["Zn", "1c", 0.5, 0.5, 0.5], ["Se", "2g", 0, 0.5, 0.2628]], "starting_structure": "an ordered model of a disordered alloy, made by putting other elements into a structure from the Materials Project or the Crystallography Open Database and relaxing it with the learned potential PET-OMat"}, "defect_in_r²SCAN+rVV10": {"supercell_vectors_Å": [[-4.081, -8.161, -5.816], [4.081, -8.161, 5.816], [-8.161, 4.081, 5.816]], "the_16_nearest_atoms_from_the_guest_by_charge_Å": {"+2": [["Se", 0.0, -1.7, 1.14], ["Se", 0.0, 1.7, 1.14], ["Se", 1.69, 0.02, -1.15], ["Se", -1.7, 0.01, -1.16], ["Mg", -2.05, -1.94, 2.86], ["Mg", 2.07, 1.93, 2.87], ["Mg", 1.97, -2.03, -2.88], ["Mg", 2.05, -1.94, 2.9], ["Mg", -2.05, 1.95, 2.89], ["Mg", -1.92, -2.07, -2.9], ["Mg", 1.97, 2.07, -2.87], ["Mg", -1.95, 2.1, -2.87], ["Zn", -4.06, 0.03, 0.15], ["Zn", 4.09, -0.02, 0.11], ["Zn", -0.01, -4.15, -0.16], ["Zn", 0.05, 4.16, -0.12]], "+1": [["Se", 0.01, -1.55, 1.27], ["Se", -1.7, 0.2, -1.03], ["Se", 1.7, 0.19, -1.04], ["Se", -0.04, 2.32, 1.5], ["Mg", -1.97, -1.8, -2.75], ["Zn", 0.01, -3.85, 0.09], ["Mg", 2.0, -1.8, -2.76], ["Mg", -2.04, -1.64, 3.01], ["Mg", 2.04, -1.65, 3.07], ["Zn", 4.02, 0.28, 0.31], ["Mg", -1.93, 2.37, -2.65], ["Mg", 1.95, 2.33, -2.67], ["Zn", -4.07, 0.31, 0.3], ["Mg", 1.94, 2.34, 3.06], ["Mg", -2.0, 2.39, 3.08], ["Zn", 0.01, 4.4, 0.26]], "0": [["Se", -1.85, 0.0, -1.27], ["Se", 1.87, 0.01, -1.29], ["Se", -0.02, -1.94, 1.21], ["Se", -0.02, 1.95, 1.22], ["Mg", 1.99, 2.02, 2.84], ["Mg", 1.99, -2.03, 2.83], ["Zn", -4.02, 0.01, 0.01], ["Zn", 4.02, -0.01, -0.02], ["Mg", -2.01, -2.03, 2.83], ["Mg", -2.01, 2.03, 2.84], ["Mg", -2.0, -2.02, -2.87], ["Mg", -2.0, 2.02, -2.87], ["Mg", 2.02, -2.01, -2.88], ["Mg", 2.02, 2.03, -2.88], ["Zn", 0.0, -4.09, -0.03], ["Zn", 0.01, 4.1, -0.01]], "-1": [["Se", -1.36, -1.45, 0.14], ["Se", 0.7, 0.29, -1.87], ["Mg", 0.71, -1.31, 1.78], ["Mg", 0.5, 2.19, 1.64], ["Se", -1.54, 2.64, 0.29], ["Zn", 2.96, 0.42, -0.83], ["Se", 2.93, -1.63, 0.54], ["Se", 0.67, 0.51, 3.58], ["Se", 2.8, 2.48, 0.52], ["Zn", -1.34, -3.64, -1.13], ["Mg", -3.29, -1.44, 1.95], ["Mg", 0.69, -1.59, -3.71], ["Se", -3.38, 0.55, -2.28], ["Mg", 0.59, 2.47, -3.5], ["Se", 0.83, -3.67, -2.27], ["Mg", -3.37, 2.61, 1.95]], "-2": [["Se", -1.44, 1.21, 0.14], ["Mg", -1.24, -1.04, -1.45], ["Mg", 1.94, -0.65, -0.85], ["Se", 0.74, -0.95, 2.86], ["Se", 2.89, 1.33, 0.26], ["Se", 0.72, -0.99, -3.1], ["Se", -1.29, -3.1, 0.1], ["Zn", 0.7, -2.98, 1.6], ["Mg", -1.25, 3.18, -1.46], ["Zn", -3.42, 1.14, 1.71], ["Se", 2.74, -2.91, 0.16], ["Se", 0.65, 3.06, 2.82], ["Se", 0.79, 3.14, -2.97], ["Mg", 2.86, 3.13, -1.42], ["Se", -3.32, -0.99, 2.94], ["Se", -3.32, -0.96, -2.95]]}}}, "notes": {"on all the methods": ["Charges from +2 to −4 were calculated, in a supercell of 48 atoms whose images lie 10.8 Å apart. There, at one mean-value k-point, away from Γ, VASP relaxed 92 defect structures with PBEsol, and then, with r²SCAN+rVV10, the best at each charge that the defect held. A relaxation stops, often at its first step in the second functional, once it is predicted to gain under 4 meV more in the first or 8 meV in the second (16 after its first step), and that gain is counted. One that runs out of steps may have up to 50 meV left. The size correction (after Kumagai and Oba) uses a static permittivity of 7.8 to 8.1 by axis. Of the structures in PBEsol, 52 began from random distortions, at charges of +2, +1, 0, −1 and −2. Where PBEsol left other forms near the best there, the lowest few were relaxed in r²SCAN+rVV10 too. Last, eleven in PBEsol began from the best structure of a nearby charge. That stage, with its finds carried to nearby charges, lowered the first supercell's own state by 0.10 eV at +1. Since the first supercell's size can decide between close structures, three more of them, at charges of 0, −1 and −2, were relaxed in r²SCAN+rVV10 in a larger one too. No clearly lower state came of that.", "Only the nearest neighbours are listed, so longer bonds may be left out.", "Every value leaves out spin–orbit coupling, which in r²SCAN+rVV10 narrows the host's gap by 0.12 eV (5%).", "The host was relaxed with its symmetry kept. On a coarser k-mesh that both codes took, VASP's gap with the supercell's PAW files differs from our DFT code's in HSE06 by −0.015 eV (−0.5%), and in DD-RSH-CAM by −0.023 eV (−0.6%).", "DD-RSH-CAM's share of exact exchange comes from the electronic permittivity in r²SCAN, and wasn't made self-consistent. Fitted to the screening in the random-phase approximation on r²SCAN's bands, its inverse range is 1.19 Å⁻¹.", "The search can still miss a lower structure. In 91 settled defects of a random sample, twelve further random starting structures at each charge that they held lowered the least energy at some Fermi level by over 0.1 eV in 11, in r²SCAN's first supercell. The median of those falls was 0.4 eV (17% of the gap), and the largest 1.9 eV. Counting unstable charges too, 27 of 424 states fell by over 0.1 eV. This record's values include no such further random structures.", "At a charge of +1, the stage with random starts replaced the search's earlier state, for a gain of under 0.5 eV. That earlier state didn't go on to any larger supercell or hybrid, where it could be the lower. ", "To scale any error here, 0.1 eV is 3.4% of this crystal's gap in HSE06. The tests and other runs of ours that the methods' notes cite mostly used earlier builds of the programs."], "on r²SCAN+rVV10": ["Aligned by the mean electrostatic potential, HSE06's valence-band top lies 0.35 eV below r²SCAN+rVV10's, and its conduction-band bottom 0.17 eV above r²SCAN+rVV10's, whose gap is 2.42 eV with the supercell's settings. Unless it is said below, a deep level stays put while those edges move, so its depth changes by that edge's shift.", "With r²SCAN+rVV10, VASP also relaxed the states that are stable or nearly so in a larger supercell, of 96 atoms whose images lie 14.2 Å apart, and corrected them likewise. That changed their energies by −0.06 eV at +2, +0.03 eV at +1, +0.05 eV at 0, +0.07 eV at −1 and −0.04 eV at −2. The results include those changes, while the structures and the relaxation that follows a capture are the first cell's. Any other charge takes the change of the nearest one that was repeated. Counting from the valence-band top, the first cell alone gave (+2/+1) at 0.90 eV; (+1/0) at 1.38 eV; (0/−1) at 2.12 eV. A still larger cell might move (−1/−2) by up to as much again, either way.", "At a charge of +2, it has 4 Se at 2.05 Å, where Zn had 4 Se at 2.46 Å. At a charge of +1, with one unpaired electron and 61% of the atoms' spin on one C, it has 3 Se at 2.00 Å, where Zn had 4 Se at 2.46 Å (of which 1 Se is now 2.76 Å away), and lies 0.3 Å off the site. At a charge of 0, it has 4 Se at 2.24 to 2.30 Å, where Zn had 4 Se at 2.46 Å. At a charge of −1, with one unpaired electron and 76% of the atoms' spin on one C, it has 2 Se at 1.99 to 2.02 Å and 1 Mg at 2.32 Å, where Zn had 4 Se at 2.46 Å (of which 2 Se are now 3.07 to 4.12 Å away), and lies 1.7 Å off the site. At a charge of −2, with two unpaired electrons and 73% of the atoms' spin on one C, it has 1 Se at 1.88 Å and 2 Mg at 2.18 to 2.22 Å, where Zn had 4 Se at 2.46 Å (of which 3 Se are now 3.10 to 4.22 Å away), and lies 2.0 Å off the site, and one Mg atom has moved 1.1 Å towards the defect's site.", "These energies put the crystal 29 meV per atom above its competing phases of other formulas, which is within the functional's error, so it is taken as level with them, which narrows the chemical potentials' range or fixes them.", "The atoms then move, by 4.7 amu^½ Å in mass-weighted distance, and give 0.82 eV to phonons, so the emission peaks at 0.73 eV. Of that relaxation, 0.12 eV is the correction for the cell's size, mostly for the ions' polarisation beyond it. The motion and its forces are only those within the cell. By the forces that set off that motion, the phonons' mean energy is 30 meV, and so the Huang–Rhys factor is 27. That makes the band 0.37 eV wide at half its height in the cold, and 0.51 eV at 300 K. The two states' parabolas cross 0.16 eV up, which is the classical barrier to capture without light. Any error in HSE06's gap passes into these energies. Stiff modes rule the phonons' mean energy, so the Huang–Rhys factor is a lower bound. In our tests of an earlier version of this method in GaN, emission peaks were 0.15 to 0.9 eV too low, or 4 to 26% of its gap.", "That near the conduction-band bottom, and at so high a charge, (−1/−2) may not lie in the gap at all, given the error of the correction for the cell's size.", "With the Fermi level at the valence-band top, the formation energy is 14.52 eV at a charge of −3 and 19.15 eV at −4. By these runs those charges are never stable, and in a larger cell the defect may not keep them.", "The level (−1/−2) lies inside r²SCAN's own conduction band, and would leave the gap if it moved with that edge to HSE06's. HSE06 often makes so wide a gap too narrow, by a few tenths of an eV or, in the widest, by over 2 eV, so levels may lie further from one edge or both than is given, and one just inside the true gap may be missed. The edges' error also passes into the formation energies of charged states, and of those with a shallow or localised carrier.", "The chemical potentials rest on energies at 0 K in r²SCAN+rVV10, by our DFT code, of the elements, the host and any competing phases, each relaxed within its symmetry and searched for lower magnetic states in small cells. Those phases were picked from lists of known and predicted crystals by earlier calculations and learned potentials' estimates, so one may have been missed. Unmeasured cells that seem to be only the host with a little of the guest weren't counted.", "At a charge of −2 it has moved so far that it is really an interstitial beside a vacancy."], "on HSE06": ["Our DFT code then relaxed the perfect cell and eight of the defect's structures in HSE06, on the same lattice but without dispersion forces. The perfect cell's atoms moved by up to 0.01 Å, which gained 0.00 eV, and the defect's structures were given the same moves beforehand. The valence-band top and the gap of 2.94 eV are HSE06's by our DFT code for the crystal's own cell, whose atoms were relaxed likewise, but on a k-mesh and with its symmetry kept. That hardly changed the gap.", "At each structure's end our DFT code searched for a lower electronic state, with the net spin free. The atoms were held in that search, so it can miss a state that is lower only once they have moved. For the states that count it found none more than 0.03 eV lower.", "With r²SCAN+rVV10, VASP also relaxed the states that are stable or nearly so in a larger supercell, of 96 atoms whose images lie 14.2 Å apart, and corrected them likewise. That changed their energies by −0.06 eV at +2, +0.03 eV at +1, +0.05 eV at 0, +0.07 eV at −1 and −0.04 eV at −2. HSE06 wasn't run in that cell, and its energies at those charges are given the same changes. A still larger cell might move a level by up to as much again, either way. Any other charge takes the change of the nearest one that was repeated.", "As the Fermi level rises through the gap, the defect's charge goes from +2 to +1, then 0, then −1. (+2/+1) lies 1.15 eV above the valence-band top and 1.79 eV below the conduction-band bottom. (+1/0) lies 1.76 eV above the valence-band top and 1.18 eV below the conduction-band bottom. (0/−1) lies 2.12 eV above the valence-band top and 0.82 eV below the conduction-band bottom.", "Counting from the valence-band top, the study from r²SCAN+rVV10's energies, in the same gap, has (+2/+1) at 0.98 eV; (+1/0) at 1.40 eV; (0/−1) at 2.14 eV; (−1/−2) at 2.91 eV.", "At a charge of +2, it has 4 Se at 2.03 Å, where Zn had 4 Se at 2.47 Å. At a charge of +1, with one unpaired electron and 57% of the atoms' spin on one C, it has 3 Se at 1.93 Å, where Zn had 4 Se at 2.47 Å (of which 1 Se is now 3.10 Å away), and lies 0.7 Å off the site. At a charge of 0, it has 4 Se at 2.25 to 2.30 Å, where Zn had 4 Se at 2.47 Å. At a charge of −1, with one unpaired electron and 61% of the atoms' spin on one C, it has 2 Se at 1.98 to 2.01 Å and 1 Mg at 2.32 Å, where Zn had 4 Se at 2.47 Å (of which 2 Se are now 3.06 to 4.08 Å away), and lies 1.7 Å off the site.", "The defect's own relaxation in HSE06 gained 0.03 eV at +2, 0.09 eV at +1, 0.00 eV at 0, 0.01 eV at −1, 0.01 eV at −2, 0.01 eV at −3 and 0.02 eV at −4.", "At a charge of 0 the defect can capture a hole from the valence-band top, which frees 1.76 eV. The atoms then move, by 5.9 amu^½ Å in mass-weighted distance, and give 0.81 eV to phonons, so the emission peaks at 0.95 eV. Of that relaxation, 0.14 eV is the correction for the cell's size, mostly for the ions' polarisation beyond it. The motion and its forces are only those within the cell. By the forces that set off that motion, the phonons' mean energy is 20 meV, and so the Huang–Rhys factor is 40. That makes the band 0.30 eV wide at half its height in the cold, and 0.49 eV at 300 K. The two states' parabolas cross 0.28 eV up, which is the classical barrier to capture without light. Any error in HSE06's gap passes into these energies. Stiff modes rule the phonons' mean energy, so the Huang–Rhys factor is a lower bound. This hybrid's light, as it's calculated here, wasn't checked against measurement.", "HSE06 often makes so wide a gap too narrow, by a few tenths of an eV or, in the widest, by over 2 eV, so levels may lie further from one edge or both than is given, and one just inside the true gap may be missed."], "on DD-RSH-CAM": ["Our DFT code then relaxed the perfect cell and eight of the defect's structures in DD-RSH-CAM, on the same lattice but without dispersion forces. The perfect cell's atoms moved by up to 0.02 Å, which gained 0.04 eV, and the defect's structures were given the same moves beforehand. The valence-band top and the gap of 3.75 eV are DD-RSH-CAM's by our DFT code for the crystal's own cell, whose atoms were relaxed likewise, but on a k-mesh and with its symmetry kept. That widened the gap by 0.01 eV. DD-RSH-CAM's share of exact exchange falls from 100% at short range to 19% at long range, which is the inverse of the crystal's electronic permittivity, and is half way between at 0.4 Å.", "At each structure's end our DFT code searched for a lower electronic state, with the net spin free. The atoms were held in that search, so it can miss a state that is lower only once they have moved. For the states that count it found none more than 0.03 eV lower.", "With r²SCAN+rVV10, VASP also relaxed the states that are stable or nearly so in a larger supercell, of 96 atoms whose images lie 14.2 Å apart, and corrected them likewise. That changed their energies by −0.06 eV at +2, +0.03 eV at +1, +0.05 eV at 0, +0.07 eV at −1 and −0.04 eV at −2. DD-RSH-CAM wasn't run in that cell, and its energies at those charges are given the same changes. A still larger cell might move a level by up to as much again, either way. Any other charge takes the change of the nearest one that was repeated.", "As the Fermi level rises through the gap, the defect's charge goes from +2 to +1, then 0, then −1, then −2. (+2/+1) lies 1.51 eV above the valence-band top and 2.24 eV below the conduction-band bottom. (+1/0) lies 2.22 eV above the valence-band top and 1.53 eV below the conduction-band bottom. (0/−1) lies 2.56 eV above the valence-band top and 1.19 eV below the conduction-band bottom. (−1/−2) lies 3.43 eV above the valence-band top and 0.32 eV below the conduction-band bottom.", "Counting from the valence-band top, the study from r²SCAN+rVV10's energies, in HSE06's gap of 2.9 eV, has (+2/+1) at 0.98 eV; (+1/0) at 1.40 eV; (0/−1) at 2.14 eV; (−1/−2) at 2.91 eV.", "At a charge of +2, it has 4 Se at 2.01 Å, where Zn had 4 Se at 2.47 Å. At a charge of +1, with one unpaired electron and 59% of the atoms' spin on one C, it has 3 Se at 1.93 Å, where Zn had 4 Se at 2.47 Å (of which 1 Se is now 3.07 Å away), and lies 0.6 Å off the site. At a charge of 0, it has 4 Se at 2.24 to 2.30 Å, where Zn had 4 Se at 2.47 Å. At a charge of −1, with one unpaired electron and 63% of the atoms' spin on one C, it has 2 Se at 1.98 to 2.01 Å and 1 Mg at 2.32 Å, where Zn had 4 Se at 2.47 Å (of which 2 Se are now 3.05 to 4.08 Å away), and lies 1.7 Å off the site. At a charge of −2, with two unpaired electrons and 63% of the atoms' spin on one C, it has 1 Se at 1.87 Å and 2 Mg at 2.18 to 2.22 Å, where Zn had 4 Se at 2.47 Å (of which 3 Se are now 3.11 to 4.20 Å away), and lies 2.0 Å off the site, and one Mg atom has moved 1.1 Å towards the defect's site.", "The defect's own relaxation in DD-RSH-CAM gained 0.07 eV at +2, 0.12 eV at +1, 0.01 eV at 0, 0.02 eV at −1, 0.01 eV at −2, 0.02 eV at −3 and 0.05 eV at −4.", "At a charge of 0 the defect can capture a hole from the valence-band top, which frees 2.22 eV. The atoms then move, by 5.9 amu^½ Å in mass-weighted distance, and give 0.91 eV to phonons, so the emission peaks at 1.32 eV. Of that relaxation, 0.15 eV is the correction for the cell's size, mostly for the ions' polarisation beyond it. The motion and its forces are only those within the cell. By the forces that set off that motion, the phonons' mean energy is 20 meV, and so the Huang–Rhys factor is 45. That makes the band 0.32 eV wide at half its height in the cold, and 0.52 eV at 300 K. The two states' parabolas cross 0.48 eV up, which is the classical barrier to capture without light. Any error in DD-RSH-CAM's gap passes into these energies. Stiff modes rule the phonons' mean energy, so the Huang–Rhys factor is a lower bound. This hybrid's light, as it's calculated here, wasn't checked against measurement.", "At a charge of −2 it has moved so far that it is really an interstitial beside a vacancy."]}, "run_times": ["HSE06 single point, with a search for lower states, in our DFT code, 2 runs (48 atoms): 214 to 340 s each on 8 vCPUs (AMD EPYC, Intel Xeon).", "HSE06 relaxation, with a search for lower states, in our DFT code, 9 runs (48 atoms): 122 to 615 s each on 8 vCPUs (AMD EPYC, Intel Xeon).", "HSE06 band edges of the host in our DFT code, 2 runs (4 atoms): 8 s each on 16 vCPUs (AMD EPYC).", "HSE06 relaxation of the host's own cell in our DFT code (4 atoms): 27 s on 8 vCPUs (Intel Xeon).", "DD-RSH-CAM single point, with a search for lower states, in our DFT code, 2 runs (48 atoms): 452 to 770 s each on 8 vCPUs (AMD EPYC, Intel Xeon).", "DD-RSH-CAM relaxation, with a search for lower states, in our DFT code, 9 runs (48 atoms): 408 to 2,516 s each on 8 vCPUs (AMD EPYC, Intel Xeon).", "DD-RSH-CAM band edges of the host in our DFT code, 2 runs (4 atoms): 10 to 22 s each on 16 vCPUs (AMD EPYC, Intel Xeon).", "DD-RSH-CAM relaxation of the host's own cell in our DFT code (4 atoms): 16 s on 8 vCPUs (Intel Xeon).", "HSE06 single point of a reference in our DFT code, 2 runs (2 to 4 atoms): 16 to 23 s each on 8 vCPUs (AMD EPYC).", "r²SCAN+rVV10 single point, with a search for lower states, in our DFT code, 6 runs (48 atoms): 49 to 261 s each on 8 vCPUs (AMD EPYC, Intel Xeon).", "r²SCAN+rVV10 single point of a reference in our DFT code, 2 runs (2 to 4 atoms): 4 to 10 s each on 8 vCPUs (AMD EPYC, Intel Xeon).", "G₀W₀ of the host in our DFT code (4 atoms): 22 s on 16 vCPUs (Intel Xeon).", "G₀W₀ of a doped supercell in our DFT code, 2 runs (48 atoms): 261 to 392 s each on 16 vCPUs (Intel Xeon)."]}